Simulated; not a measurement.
{"formula": "DySCl", "space_group": "P2_1/c", "property": "effective masses", "method": {"name": "r²SCAN without spin–orbit coupling or phonons, as the bare bands' conductivity masses, averaged over each edge's carriers at 300 K", "program": "Our DFT code and BoltzTraP2 26.3.1", "known_error": "We have no test with 4f electrons in the core, and in our tests against HSE06 with spin–orbit coupling, r²SCAN's mean masses were 8% off for the electrons of 12 semiconductors and 13% off for the holes of nine, which were mostly too light."}, "notes": ["A carrier's mass is the harmonic mean over directions.", "The distance to the next band is the least at one k-point, among the states within 0.1 eV of the edge.", "Real 4f levels, which are left out, can lie within the gap, and then take the place of a band edge.", "Values are capped at 50 mₑ. A heavier mass is only rough, and the interpolation's noise can make it far too light.", "Coordinates of k are in the reciprocal axes of the conventional cell.", "The remaining notes are on the crystal's structure and ground state.", "Dy is calculated as trivalent, with its 4f electrons held in the core, so their moment and levels are left out. Its PAW file is pslibrary's, regenerated with an added f projector that was set by agreement with VASP.", "The gap in r²SCAN is usually too narrow, but the 4f levels that are left out, above all Pr's and Tb's, can really lie inside a wide gap, and make the real one narrower still."], "structure": {"cell": {"a": 6.625, "b": 6.656, "c": 6.798, "beta": 100.98}, "sites": [["Dy", "4e", 0.1887, 0.0445, 0.2937], ["S", "4e", 0.0637, 0.7426, 0.5121], ["Cl", "4e", 0.4376, 0.167, 0.6607]], "relaxed_in": "r²SCAN", "starting_structure": "a calculated one from the Materials Project"}, "values": {"electron_mass_mₑ": 1.3, "electron_masses_by_direction_mₑ": {"at 8° from c": 0.68, "at 8° from the normal to the bc plane": 1.7, "along b": 3.7}, "electron_density_of_states_mass_mₑ": 1.7, "effective_density_of_conduction_states_at_300_K_per_cm3": 5.5e+19, "conduction_bottom_at": "zone-boundary point k = (0.5, 0, 0)", "distance_to_the_next_conduction_band_eV": 0.04, "hole_mass_mₑ": 0.91, "hole_masses_by_direction_mₑ": {"along c": 0.34, "along b": 3.2, "normal to the bc plane": "over 50"}, "hole_density_of_states_mass_mₑ": 4.2, "effective_density_of_valence_states_at_300_K_per_cm3": 2.2e+20, "valence_top_at": "near k = (0, 0.42, 0)", "distance_to_the_next_valence_band_eV": 0.0}, "ground_state": {"method": "r²SCAN", "program": "our DFT code", "energy_above_hull_meV_per_atom": 0, "magnetic_order_without_4f_moments": "none"}, "notes_on_the_results": {"notes": ["Holes, whose edge lies at a point near k = (0, 0.42, 0): 0.34 mₑ along c, 3.17 along b and 53 normal to the bc plane, with a harmonic mean of 0.91. Their density-of-states mass, with all bands and valleys, is 4.20 mₑ. At the edge's own wavevector, the next band lies 0.02 eV lower. Among the states within 0.1 eV of the edge, that vertical distance falls to zero.", "The remaining notes are on the crystal's structure and ground state.", "Only estimates put some other structures of this formula higher, so one may still be lower. They rest on stored DFT results in our DFT code's r²SCAN+rVV10 and VASP's r²SCAN, shifted by a fit to the scale of our DFT code's r²SCAN. Only the shift depends on structures that a learned potential relaxed."]}, "run_times": {"this_property": ["Our DFT code, r²SCAN single point with band energies, 6 runs (12 atoms, 36 k-points): from 9 s (bands at 55 k-points) to 14 s (bands at 320 k-points) on 16 vCPUs (AMD EPYC), summing to 75 s.", "Our DFT code, r²SCAN single point with band energies (12 atoms, 36 k-points, bands at 1 k-point): 9 s on 4 vCPUs (AMD EPYC).", "BoltzTraP2, band interpolation and Boltzmann transport (12 atoms, 5 bands, 784 irreducible k-points): 22 s on 4 vCPUs (AMD EPYC).", "Together these used 22 vCPU-minutes."]}}